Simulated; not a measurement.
{"formula": "Mn3SnO6", "space_group": "Pc", "property": "band gap", "method": {"name": "HSE06, without phonons or spin–orbit coupling, but for the values that name the coupling", "program": "dft", "known_error": "In our tests on 44 magnetic insulators of 3d metals, HSE06 missed the measured gap, mostly an edge of absorption, by 0.7 eV on average, and was usually too wide."}, "notes": ["That is with the moments along c, and is only an estimate, since a magnet's band edges may be other states in the two methods.", "Coordinates of k are in the reciprocal axes of the conventional cell.", "The remaining notes are on the crystal's structure and ground state.", "r²SCAN+U can choose the wrong magnetic order, or give one to a crystal that really has none.", "With a U, an order of the d orbitals can distort a crystal far more than it really does."], "structure": {"cell": {"a": 5.076, "b": 5.232, "c": 9.574, "beta": 120.86}, "sites": [["Mn", "2a", 0, 0.1839, 0], ["Mn", "2a", 0.209, 0.2457, 0.718], ["Mn", "2a", 0.4184, 0.3036, 0.4525], ["Sn", "2a", 0.7062, 0.2587, 0.2128], ["O", "2a", 0.0905, 0.0678, 0.2612], ["O", "2a", 0.3059, 0.4593, 0.1356], ["O", "2a", 0.3813, 0.0362, 0.607], ["O", "2a", 0.6389, 0.3395, 0.9802], ["O", "2a", 0.7831, 0.1407, 0.435], ["O", "2a", 0.9907, 0.4249, 0.8025]], "relaxed_in": "r²SCAN+U (U = 1.7 eV on Mn)", "starting_structure": "a calculated one from the Alexandria database"}, "values": {"band_gap_eV": 2.03, "gap_type": "indirect, but nearly direct", "valence_top_at": "zone-boundary point k = (0.5, 0.5, 0)", "conduction_bottom_at": "zone-boundary point k = (0.5, 0.5, −0.5)", "least_direct_gap_eV": 2.05, "least_direct_gap_at": "zone-boundary point k = (0.5, 0.5, −0.5)", "band_gap_with_spin_orbit_eV": 2.03, "sizes_of_the_largest_moments_within_atomic_spheres_μB": {"Mn": 4.17}}, "ground_state": {"method": "r²SCAN+U", "program": "dft", "energy_above_hull_meV_per_atom": 87, "band_gap_eV": 0.87, "band_gap_with_spin_orbit_eV": 0.87, "magnetic_order": "antiferromagnetic"}, "notes_on_the_results": {"notes": ["Spin–orbit coupling doesn't change the gap in r²SCAN+U on this structure, and so is taken not to change HSE06's.", "The remaining notes are on the crystal's structure and ground state.", "The crystal's relaxation began in space group P2_1/c with 20 atoms in the primitive cell, and didn't keep that symmetry.", "Against the structure on which the magnetic orders were first compared, the lowest one's relaxation shifts atoms by up to 0.18 Å."]}, "run_times": {"this_property": ["HSE06 single point with band energies (20 atoms, 36 k-points, bands at 6 k-points, spin-polarised): 77 s on 16 vCPUs (AMD EPYC)."]}}